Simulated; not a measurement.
{"formula": "Sr2Y2Bi2P", "space_group": "I4/mmm", "property": "Bader charges", "method": {"name": "r²SCAN+rVV10, with Bader's analysis of the density", "program": "our DFT code", "known_error": "In our tests on over 100 crystals, our DFT code's and VASP's mean charges of an element differed by 0.01 e in the median, and by about 0.3 e at most, in perchlorates, where our DFT code's match a calculation with all the electrons."}, "notes": ["A Bader charge is not an oxidation state: in a salt it's usually smaller, and in an alloy it also counts how the atoms share the space.", "Our own script averages the atoms' charges, and gives any maximum of the density on a bond between two like atoms of a non-metal or metalloid to those atoms.", "Electrons between the atoms, as in an electride, count as an atom's unless the density has a maximum there.", "The values leave out spin–orbit coupling."], "structure": {"cell": {"a": 5.236, "c": 17.136}, "sites": [["Sr", "4e", 0, 0, 0.1737], ["Y", "4c", 0, 0.5, 0], ["Bi", "4e", 0, 0, 0.3717], ["P", "2a", 0, 0, 0]], "relaxed_in": "r²SCAN+rVV10", "starting_structure": "a calculated one from the Alexandria database"}, "values": {"mean_charges_e": {"Sr": 1.39, "Y": 1.63, "Bi": -1.95, "P": -2.14}, "mean_basin_volumes_Å3": {"Sr": 23.8, "Y": 17.5, "Bi": 61.0, "P": 30.3}}, "ground_state": {"method": "r²SCAN+rVV10", "program": "our DFT code", "energy_above_hull_meV_per_atom": 110, "magnetic_order": "none"}, "run_times": {"this_property": ["Our DFT code, r²SCAN+rVV10 single point with Bader charges (7 atoms, 392 k-points): 22 s on 4 vCPUs (AMD EPYC)."]}}